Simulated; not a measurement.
{"formula": "Ag2CdSiTe2Se2", "space_group": "C2", "property": "point defect", "of": {"defect": "Al on Si's site"}, "method": {"name": "r²SCAN+rVV10 supercell at one k-point, searched from several starting structures in PBEsol, corrected for its size, and set against HSE06's band edges", "program": "VASP 6.6.1, with our DFT code for the band edges and the permittivity, and pydefect 0.10.1 for the correction", "known_error": "Twenty-four acceptors' levels were 0.26 eV from measured ones on average, and mostly too deep; formation energies were 0.5 eV off for Schottky and Frenkel pairs, nearly all in halides, and a like calculation of neutral oxygen vacancies was 0.8 eV off."}, "notes": ["Charges from +1 to −1 were calculated, in a supercell of 48 atoms whose images lie 11.4 Å apart. There, at one mean-value k-point, away from Γ, VASP relaxed eight defect structures with PBEsol, and then, with r²SCAN+rVV10, the best at each charge that the defect held. A relaxation stops, often at its first step in the second functional, once it is predicted to gain under 4 meV more in the first or 8 meV in the second, and that gain is counted. One that runs out of steps may have up to 50 meV left. The size correction (after Kumagai and Oba) uses a static permittivity of 10.2 to 11.5 by axis.", "The remaining notes are on the crystal's structure and ground state.", "r²SCAN+rVV10 puts Cu's and Ag's filled d levels too high, so such a compound's gap is typically 0.6 to 1.1 eV too narrow, and can close.", "With spin–orbit coupling a gap in r²SCAN+rVV10 is usually too narrow, so it needn't be nearer the real one than the gap without."], "caution": "Some of these results are doubtful; see the notes after them.", "values": {"host_band_gap_eV": 1.33, "stable_charges": [0, -1], "transition_levels": [{"charges": "0/-1", "above_valence_band_eV": 0.1, "below_conduction_band_eV": 1.23, "kind": "probably a shallow acceptor"}], "formation_energy_with_fermi_level_at_valence_band_top_eV": {"0": 0.84, "-1": 0.94}, "formation_energy_with_fermi_level_in_mid_gap_eV": 0.28, "growth_for_these_energies": {"favours_the_defect": "most", "chemical_potentials_from_elements_at_0_K_eV": {"Al": -1.62, "Si": -0.3}, "in_equilibrium_with": ["the phases into which the crystal would decompose, in its place", "elemental Te", "solid CdTe from the Materials Project", "solid SiSe₂ (structure by analogy)", "solid CdAl₂Se₄ from the Materials Project"]}, "unpaired_electrons": {"0": 1, "-1": 0}}, "structure": {"cell": {"a": 13.541, "b": 6.044, "c": 6.004, "beta": 114.75}, "sites": [["Ag", "4c", 0.2487, 0, 0.2842], ["Cd", "2a", 0, 0.533, 0], ["Si", "2b", 0, 0.051, 0.5], ["Te", "4c", 0.1277, 0.8039, 0.8387], ["Se", "4c", 0.1102, 0.253, 0.3738]], "relaxed_in": "r²SCAN+rVV10", "starting_structure": "a calculated one from the Open Quantum Materials Database"}, "ground_state": {"method": "r²SCAN+rVV10", "program": "our DFT code", "energy_above_hull_meV_per_atom": 60, "magnetic_order": "none"}, "notes_on_the_results": {"notes": ["Aligned by the mean electrostatic potential, HSE06's valence-band top lies 0.34 eV below r²SCAN+rVV10's, and its conduction-band bottom 0.20 eV above r²SCAN+rVV10's, whose gap is 0.79 eV with the supercell's settings. These values leave out spin–orbit coupling, which narrows the ground state's gap by 0.11 eV. Unless it is said below, a deep level stays put while those edges move, so its depth changes by that edge's shift.", "At a charge of 0 the hole has a wide orbital made of the band's own states, so that hole's energy is counted from the valence-band top, and moves with it from r²SCAN to HSE06.", "At a charge of −1, it has 2 Se at 2.37 Å and 2 Te at 2.61 Å, where Si had 2 Se at 2.29 Å and 2 Te at 2.53 Å. At a charge of 0, with one unpaired electron, it has 2 Se at 2.38 Å and 2 Te at 2.63 Å, where Si had 2 Se at 2.29 Å and 2 Te at 2.53 Å.", "These energies put the crystal 60 meV per atom above its competing phases of other formulas, so it is taken as level with them, which narrows the chemical potentials' range or fixes them.", "With the Fermi level at the valence-band top, the formation energy is 1.00 eV at a charge of +1. By these runs that charge is never stable, and in a larger cell the defect may not keep it.", "With the Fermi level less than 0.38 eV below the conduction-band bottom its energy is below zero, so it would form until it had pushed the Fermi level back. No growth is in equilibrium with so unstable a crystal. Its own atoms' chemical potentials are on average 0.06 eV higher than those that are used, and one element's may be many times that, which would shift the formation energies, but not the levels.", "The level (0/−1) is probably shallow, since nearly all of its depth is the correction for the cell's size. Only the nearest neighbours are listed, so longer bonds may be left out."]}, "run_times": {"this_property": ["Our DFT code, r²SCAN single point, 2 runs (8 atoms): 10 s (48 k-points) and 22 s (200 k-points) on 4 vCPUs.", "Our DFT code, r²SCAN single point with band energies, 3 runs (8 atoms, 96 k-points): from 16 s (bands at 17 k-points) to 44 s (bands at 180 k-points) on 4 vCPUs, summing to 96 s.", "Our DFT code, HSE06 single point with band energies (8 atoms, 75 k-points, bands at 2 k-points): 2.4 min on 16 vCPUs (AMD EPYC).", "Our DFT code, HSE06 single point (8 atoms, 75 k-points): 1.8 min on 16 vCPUs (AMD EPYC).", "Our DFT code, r²SCAN single point with band energies (8 atoms, 100 k-points, bands at 4 k-points): 16 s on 4 vCPUs (AMD EPYC).", "Our DFT code, r²SCAN DFPT Γ-point phonons, permittivity and Born charges with their ground state (8 atoms, 96 k-points, 648-point k-mesh for the density and further k-points of its own for the field's response): 3.2 min on 16 vCPUs (AMD EPYC).", "pydefect, finite-size charge corrections, 8 runs: 1 to 3 s each on 4 vCPUs (AMD EPYC), summing to 16 s.", "Its runs, timed or not, include those on the perfect crystal, and any on an element, but not those behind its hull of competing phases."]}}